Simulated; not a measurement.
{"formula": "CuH", "space_group": "P6_3mc", "property": "band gap", "method": {"name": "HSE06, without phonons or spin–orbit coupling, but for the values that name the coupling", "program": "dft", "known_error": "In our tests on 80 compounds of Cu or Ag, HSE06 missed the measured gap by 0.35 eV on average, and was usually too narrow."}, "notes": ["HSE06's band edges were sought on its k-mesh, at points where the ground state's bands lie at or near their edges, and where its own levels pointed to a narrower gap. So a place that symmetry doesn't fix is usually taken from those bands, and is only rough.", "Coordinates of k are in the reciprocal axes of the conventional cell."], "caution": "The crystal's structure or ground state is in some doubt; see the notes after the results.", "values": {"band_gap_eV": 1.49, "gap_type": "indirect", "valence_top_at": "near k = (0.24, 0.24, 0)", "conduction_bottom_at": "Γ", "least_direct_gap_eV": 2.43, "least_direct_gap_at": "near k = (0.33, 0.32, 0)", "band_gap_with_spin_orbit_eV": 1.46}, "structure": {"cell": {"a": 2.83, "c": 4.539}, "sites": [["Cu", "2b", "1/3", "2/3", 0], ["H", "2b", "1/3", "2/3", 0.3802]], "relaxed_in": "r²SCAN", "starting_structure": "a measured one from the Crystallography Open Database"}, "ground_state": {"method": "r²SCAN", "program": "dft", "energy_above_hull_meV_per_atom": 116, "band_gap_eV": 0.74, "magnetic_order": "none"}, "notes_on_the_results": {"notes": ["The gap with spin–orbit coupling is HSE06's, less the 0.03 eV that the coupling takes from the gap in r²SCAN on this structure.", "The remaining notes are on the crystal's structure and ground state.", "Its volume ends 6% smaller than in the measured structure from which it began, which is beyond the usual error.", "Learned potentials relaxed some other structures of this formula and put them higher, and DFT didn't calculate them, so one may still be lower."]}, "run_times": {"this_property": ["HSE06 single point with band energies (4 atoms, 600 k-points, bands at 3 k-points): 8 s on 16 vCPUs (AMD EPYC).", "r²SCAN+SOC single point with band energies (4 atoms, 600 k-points, with a search for the band edges over many further k-points): 10 s on 4 vCPUs (AMD EPYC).", "Together these used 2.8 vCPU-minutes.", "Of these, the runs added for a study of the band edges with spin–orbit coupling (methods run: r²SCAN+SOC) used 40 vCPU-seconds.", "A calculation may also rest on runs that weren't added for it."]}}